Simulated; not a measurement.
{"formula": "CsTl2PBr6", "space_group": "R3m", "property": "electric field gradients and quadrupole couplings", "method": {"name": "r²SCAN+rVV10", "program": "dft", "known_error": "In our tests on 74 crystals, 83 quadrupole couplings of various elements lay typically 10% from the measured ones, and within 25% four times in five, though small ones can be far off."}, "notes": ["The gradients are for atoms at rest. Vzz is the tensor's principal value of largest size. A coupling is the size of eQVzz/h, for the isotope's tabulated quadrupole moment Q (Stone, IAEA, INDC(NDS)-0833, 2021). A site's number counts its element's sites in the structure's order.", "Spin–orbit coupling is left out, which can move the gradients at and beside Tl. In our tests it moved some heavy elements' by next to nothing, and Bi's in Bi₂Se₃ by over half.", "We haven't compared a gradient at Tl1 and Tl2 with measurement, so the known error doesn't cover it.", "The remaining notes are on the crystal's structure and ground state.", "Without spin–orbit coupling, the gap in r²SCAN+rVV10 of a halide of Tl or Pb is typically about 10% too narrow.", "With spin–orbit coupling a gap in r²SCAN+rVV10 is usually too narrow, so it needn't be nearer the real one than the gap without."], "caution": "The crystal's structure or ground state is in some doubt; see the notes after the results.", "values": {"sites": {"Cs": {"Vzz_1e21_V_per_m2": 6.46, "asymmetry": 0.0, "isotope": "133Cs", "quadrupole_coupling_size_MHz": 0.535, "highest_NQR_line_MHz": 0.115}, "Tl1": {"Vzz_1e21_V_per_m2": -12.4, "asymmetry": 0.0}, "Tl2": {"Vzz_1e21_V_per_m2": -9.77, "asymmetry": 0.0}, "P": {"Vzz_1e21_V_per_m2": -1.51, "asymmetry": 0.0}, "Br1": {"Vzz_1e21_V_per_m2": -14.2, "asymmetry": 0.29, "Vzz_axis": "at right angles to c", "isotope": "79Br", "quadrupole_coupling_size_MHz": 106, "highest_NQR_line_MHz": 53.8}, "Br2": {"Vzz_1e21_V_per_m2": 44.9, "asymmetry": 0.09, "Vzz_axis": "towards a neighbouring P", "isotope": "79Br", "quadrupole_coupling_size_MHz": 335, "highest_NQR_line_MHz": 168}}}, "structure": {"cell": {"a": 7.55, "c": 22.75}, "sites": [["Cs", "3a", 0, 0, 0], ["Tl", "3a", 0, 0, 0.2334], ["Tl", "3a", 0, 0, 0.7602], ["P", "3a", 0, 0, 0.4047], ["Br", "9b", 0.1682, 0.8318, 0.3277], ["Br", "9b", 0.1774, 0.8226, 0.1287]], "relaxed_in": "r²SCAN+rVV10", "starting_structure": "a calculated one from the Alexandria database"}, "ground_state": {"method": "r²SCAN+rVV10", "program": "dft", "energy_above_hull_meV_per_atom": 92, "magnetic_order": "none"}, "notes_on_the_results": {"notes": ["By Löwdin's projections, Br1's p orbital along the axis of Vzz holds 1.87 electrons, and the two across it 1.73 each on average; Br2's p orbital along the axis of Vzz holds 1.45 electrons, and the two across it 1.90 each on average. These counts move charge from anions to cations, so they compare only between sites with like neighbours, and to about 0.03 electron. In our tests such counts followed large changes of a gradient, but not always those of about 10%.", "The remaining notes are on the crystal's structure and ground state.", "The crystal's relaxation began in space group R3 with 10 atoms in the primitive cell, and ended within 0.03 Å of the higher symmetry of space group R3m.", "The crystal's strongest bonds, judged by their lengths, formed layers before its relaxation, and now form a three-dimensional network."]}, "run_times": {"this_property": ["r²SCAN+rVV10 single point with electric field gradients (10 atoms, 100 k-points): 49 s on 4 vCPUs (Intel Xeon).", "r²SCAN+rVV10 single point (10 atoms, 100 k-points): 81 s on 4 vCPUs (Intel Xeon).", "Together these used 8.7 vCPU-minutes."]}}